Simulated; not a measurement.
{"formula": "MnAl2Te4", "space_group": "I-42m", "property": "surface energy and band edges", "of": {"face": "(1 0 3)", "termination": "half a plane of Mn, with Te at 0.33 Å beneath it as cut"}, "method": {"name": "r²SCAN+rVV10 on a slab, with HSE06 for the band edges that are marked so", "program": "dft"}, "notes": ["The cut leaves half of one plane on each side, and a face that ends in a whole plane can have very different values.", "The cut breaks 3.1 Al–Te (2.64 Å) and 3.1 Mn–Te (2.72 Å) bonds per nm², for the two new faces together.", "The slab is bare and stoichiometric. A learned potential (PET-OMat) chose its cut and starting positions, from which r²SCAN+rVV10 relaxed it, with its middle held.", "The values leave out spin–orbit coupling.", "The remaining notes are on the crystal's structure and ground state.", "A real form can lie above another if it is made at high pressure or temperature. DFT can also misrank two forms, as r²SCAN puts rutile above anatase, and hcp Co above bcc.", "Without a U, the gap in r²SCAN+rVV10 of a compound with moments on an open d shell can be several times too narrow.", "With spin–orbit coupling a gap in r²SCAN+rVV10 is usually too narrow, so it needn't be nearer the real one than the gap without.", "r²SCAN+rVV10 can choose the wrong magnetic order, or give one to a crystal that really has none."], "caution": "Some of these results are doubtful; see the notes after them.", "structure": {"cell": {"a": 5.928, "c": 12.443}, "sites": [["Mn", "2a", 0, 0, 0], ["Al", "4d", 0, 0.5, 0.25], ["Te", "8i", 0.2306, 0.2306, 0.3783]], "relaxed_in": "r²SCAN+rVV10", "starting_structure": "a calculated one from the Materials Project", "slab": {"atoms": 84, "thickness_A": 20.4, "surface_cell": {"a": 5.93, "b": 21.71, "gamma": 90.0}}}, "values": {"surface_energy_J_per_m2": null, "ionisation_energy_eV": null, "electron_affinity_eV": null}, "ground_state": {"method": "r²SCAN+rVV10", "program": "dft", "energy_above_hull_meV_per_atom": 10, "magnetic_order": "antiferromagnetic"}, "notes_on_the_results": {"notes": ["The slab, or the cell that it's set against, may not have kept the crystal's state of spins and orbitals, since the slab has under a quarter of that cell's gap. So its figures are unreliable, and none is given as a value.", "The remaining notes are on the crystal's structure and ground state.", "The crystal lies 10 meV per atom above another structure of this formula, one built by analogy with a form of MnIn₂Te₄, in space group I-4."], "on_the_method": {"known_error": "None applies, since it gives no value."}}, "run_times": {"this_property": ["The learned potential PET-OMat, first guess at the structure, which DFT may not use (14 atoms): 12 s on 4 vCPUs (AMD EPYC).", "The learned potential PET-OMat, screening and relaxations of candidate slabs, 4 runs (at most 96 atoms): from 40 s (1 face) to 4.1 min (13 faces) on 16 vCPUs, summing to 6.8 min.", "r²SCAN+rVV10 relaxation in a fixed cell, 9 runs (spin-polarised, cell with vacuum): from 31 s (14 atoms, 9 k-points, 5 steps) to 45 min (84 atoms, 14 k-points, 25 steps) on 16 vCPUs (Intel Xeon), summing to 62 min.", "r²SCAN+rVV10 single point, 20 runs (spin-polarised): from 9 s (14 atoms, 28 k-points) to 12 min (84 atoms, 30 k-points, cell with vacuum) on 16 vCPUs (Intel Xeon), summing to 39 min.", "r²SCAN+rVV10 single point (14 atoms, 6 k-points, spin-polarised, cell with vacuum): 39 s on 4 vCPUs (Intel Xeon).", "r²SCAN+rVV10 single point with band energies, 4 runs (spin-polarised, cell with vacuum): from 2.2 min (28 atoms, 12 k-points, bands at 29 k-points) to 25 min (84 atoms, 30 k-points, bands at 13 k-points) on 16 vCPUs (Intel Xeon), summing to 34 min.", "r²SCAN+rVV10 single point with band energies (14 atoms, 25 k-points, bands at 1 k-point, spin-polarised): 24 s on 4 vCPUs (Intel Xeon).", "HSE06 single point with band energies (14 atoms, 25 k-points, bands at 7 k-points, spin-polarised): 89 s on 16 vCPUs (AMD EPYC).", "HSE06 single point, 4 runs (spin-polarised, cell with vacuum): from 99 s (14 atoms, 6 k-points) to 12 min (56 atoms, 4 k-points) on 16 vCPUs (Intel Xeon), summing to 23 min.", "Together these used 44 vCPU-hours.", "These runs were for 5 cuts of its faces together."]}}